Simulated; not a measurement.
{"formula": "C8H10FN3O5", "space_group": "P2_1", "property": "band gap", "method": {"name": "HSE06, without phonons or spin–orbit coupling, but for the values that name the coupling", "program": "dft", "known_error": "In our tests on crystals of molecules or rare-gas atoms, HSE06's gap was 2 to 4.6 eV narrower than our G₀W₀'s and 3.8 narrower than one measured band gap, though 0.3 above one edge of absorption."}, "notes": ["Coordinates of k are in the reciprocal axes of the conventional cell."], "structure": {"cell": {"a": 4.734, "b": 10.743, "c": 9.391, "beta": 98.61}, "sites": [["C", "2a", 0.1122, 0, 0.366], ["C", "2a", 0.1643, 0.028, 0.8904], ["C", "2a", 0.1967, 0.0948, 0.2604], ["C", "2a", 0.2517, 0.402, 0.2016], ["C", "2a", 0.253, 0.3647, 0.0524], ["C", "2a", 0.243, 0.772, 0.3858], ["C", "2a", 0.3382, 0.0184, 0.1527], ["C", "2a", 0.3478, 0.9024, 0.3667], ["H", "2a", 0.0075, 0.5065, 0.323], ["H", "2a", 0.0949, 0.4599, 0.6777], ["H", "2a", 0.0564, 0.7538, 0.3042], ["H", "2a", 0.179, 0.7641, 0.4923], ["H", "2a", 0.2624, 0.1002, 0.5341], ["H", "2a", 0.3503, 0.1617, 0.3152], ["H", "2a", 0.4139, 0.3001, 0.0266], ["H", "2a", 0.4996, 0.175, 0.7206], ["H", "2a", 0.5086, 0.0687, 0.1117], ["H", "2a", 0.4726, 0.424, 0.5493], ["O", "2a", 0.0888, 0.0511, 0.5019], ["O", "2a", 0.3517, 0.1028, 0.8725], ["O", "2a", 0.4255, 0.3667, 0.3028], ["O", "2a", 0.4462, 0.9118, 0.2277], ["O", "2a", 0.4578, 0.681, 0.3773], ["N", "2a", 0.0304, 0.4817, 0.2191], ["N", "2a", 0.0685, 0.403, 0.9472], ["N", "2a", 0.1351, 0.9826, 0.0256], ["F", "2a", 0.0353, 0.6632, 0.8074]], "relaxed_in": "r²SCAN+rVV10", "starting_structure": "a measured one from the Crystallography Open Database"}, "values": {"band_gap_eV": 4.56, "gap_type": "direct", "valence_top_at": "zone-boundary point k = (0.5, 0, 0)", "conduction_bottom_at": "zone-boundary point k = (0.5, 0, 0)", "least_direct_gap_eV": 4.56, "band_gap_with_spin_orbit_eV": 4.57}, "ground_state": {"method": "r²SCAN+rVV10", "program": "dft", "energy_above_hull_meV_per_atom": 286, "band_gap_eV": 3.34, "magnetic_order": "none"}, "notes_on_the_results": {"notes": ["The gap with spin–orbit coupling is HSE06's, plus the 0.01 eV that the coupling adds to the gap in r²SCAN on this structure.", "The remaining notes are on the crystal's structure and ground state.", "Its volume ends 7% smaller than in the measured structure from which it began. The calculation leaves out thermal and zero-point expansion."]}, "run_times": {"this_property": ["HSE06 single point with band energies (54 atoms, 12 k-points, bands at 8 k-points): 27 s on 16 vCPUs (AMD EPYC).", "r²SCAN single point, 2 runs (54 atoms): 5 s (24 k-points) and 11 s (84 k-points) on 16 vCPUs (AMD EPYC).", "r²SCAN single point with band energies, 3 runs (54 atoms, 24 k-points): from 8 s (bands at 17 k-points) to 23 s (bands at 81 k-points) on 16 vCPUs (AMD EPYC), summing to 46 s.", "r²SCAN+SOC single point with band energies (54 atoms, 24 k-points, with a search for the band edges over many further k-points): 77 s on 16 vCPUs (AMD EPYC).", "Together these used 44 vCPU-minutes.", "Of these, the runs added for a study of the band edges with spin–orbit coupling (methods run: r²SCAN, r²SCAN+SOC) used 37 vCPU-minutes.", "A calculation may also rest on runs that weren't added for it."]}}